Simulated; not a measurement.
{"formula": "CuZrSnS4", "space_group": "Imma", "property": "Bader charges", "method": {"name": "r²SCAN, with Bader's analysis of the density", "program": "our DFT code", "known_error": "In our tests on over 100 crystals, our DFT code's and VASP's mean charges of an element differed by 0.01 e in the median, and by about 0.3 e at most, in perchlorates, where our DFT code's match a calculation with all the electrons."}, "notes": ["Sites are numbered by element in the order of the structure's list, and are given only where an element's atoms differ by 0.05 e or more.", "A Bader charge is not an oxidation state: in a salt it's usually smaller, and in an alloy it also counts how the atoms share the space.", "Our own script averages the atoms' charges, and gives any maximum of the density on a bond between two like atoms of a non-metal or metalloid to those atoms.", "Electrons between the atoms, as in an electride, count as an atom's unless the density has a maximum there.", "The values leave out spin–orbit coupling."], "values": {"mean_charges_e": {"Cu": 0.62, "Zr": 2.12, "Sn": 1.41, "S": -1.04}, "charges_of_unlike_sites_e": {"S1": -1.09, "S2": -0.99}, "mean_basin_volumes_Å3": {"Cu": 14.8, "Zr": 12.7, "Sn": 16.7, "S": 25.9}}, "structure": {"cell": {"a": 7.375, "b": 7.463, "c": 10.745}, "sites": [["Cu", "4e", 0, 0.25, 0.6254], ["Zr", "4c", 0.25, 0.25, 0.25], ["Sn", "4a", 0, 0, 0], ["S", "8h", 0, 0.0061, 0.2482], ["S", "8i", 0.243, 0.25, 0.4882]], "relaxed_in": "r²SCAN", "starting_structure": "a calculated one from the Alexandria database"}, "ground_state": {"method": "r²SCAN", "program": "our DFT code", "energy_above_hull_meV_per_atom": 51, "magnetic_order": "none"}, "run_times": {"this_property": ["Our DFT code, r²SCAN single point with Bader charges (14 atoms, 300 k-points): 14 s on 16 vCPUs (AMD EPYC)."]}}